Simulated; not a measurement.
{"formula": "Y6GeAs2Te3", "space_group": "C2/m", "property": "relaxed structure and formation energy", "method": {"name": "r²SCAN+rVV10", "program": "dft"}, "notes": ["A learned potential took the relaxation's first steps, and DFT finished it. No distortion of lower symmetry was looked for, except any that an order of spins or orbitals brings, so the crystal may be unstable against one.", "The values with spin–orbit coupling rest on a further run, with no atom moved. All the others leave it out.", "The hull is built from a list of measured and predicted phases of these elements, in the same method. Most of those were relaxed by a learned potential and then loosely by DFT, which in a few left the potential's cell as it was.", "In our tests the cohesive energies of 22 transition metals missed by 0.4 eV per atom on average, and a compound carries its elements' errors in proportion.", "The states at the Fermi level are averaged over about 0.1 eV.", "A label such as Y1 counts that element's sites, in the structure's order.", "Our list of phases has no other structure of this formula, so none was compared."], "values": {"formation_energy_eV_per_atom": -1.676, "energy_above_hull_meV_per_atom": 0, "cohesive_energy_eV_per_atom": 5.32, "band_gap_eV": 0.0, "states_at_fermi_level_per_eV_per_atom": 0.32, "unenhanced_sommerfeld_coefficient_mJ_per_K2_per_mol_of_atoms": 0.74, "density_g_per_cm3": 5.86, "volume_Å3_per_atom": 26.87, "magnetic_order": "none", "formation_energy_with_spin_orbit_eV_per_atom": -1.672, "band_gap_with_spin_orbit_eV": 0.0, "states_at_fermi_level_with_spin_orbit_per_eV_per_atom": 0.32, "dimensions_of_bonding": 3, "is_polar": false, "nearest_neighbours_Å": {"Y–Ge": 2.86, "Y–As": 2.88, "Y–Te": 3.12}, "neighbours": {"Y1": "1 Ge at 2.86 Å, 2 As at 2.88 Å and 3 Te (2 at 3.13 and 1 at 3.14 Å)", "Y2": "1 Ge at 2.86 Å, 2 As at 2.88 Å and 3 Te (2 at 3.12 and 1 at 3.13 Å)", "Ge": "6 Y at 2.86 Å [octahedron, angles 86 to 94°]", "As": "6 Y at 2.88 Å", "Te1": "6 Y (4 at 3.12 and 2 at 3.14 Å)", "Te2": "6 Y (2 at 3.12 and 4 at 3.13 Å)"}, "shortest_distances_of_other_pairs_Å": {"Y–Y": 3.91}, "lowest_mixture_of_other_formulas": [{"formula": "Y4GeAsTe2", "space_group": "P2/m", "share_of_atoms": 0.667, "formation_energy_eV_per_atom": -1.621, "structure_is_from": "Alexandria"}, {"formula": "Y2AsTe", "space_group": "P6_3/mmc", "share_of_atoms": 0.333, "formation_energy_eV_per_atom": -1.787, "structure_is_by_analogy": true}], "energy_above_that_mixture_meV_per_atom": 0}, "structure": {"cell": {"a": 7.278, "b": 12.604, "c": 7.436, "beta": 109.03}, "sites": [["Y", "4i", 0.2575, 0, 0.7803], ["Y", "8j", 0.2382, 0.1654, 0.2193], ["Ge", "2a", 0, 0, 0], ["As", "4g", 0, 0.3335, 0], ["Te", "2d", 0, 0.5, 0.5], ["Te", "4h", 0, 0.1676, 0.5]], "relaxed_in": "r²SCAN+rVV10", "before_relaxation": {"source": "a calculated one from the Alexandria database", "space_group": "C2/m", "cell": {"a": 7.314, "b": 12.679, "c": 7.483, "beta": 108.98}, "sites": [["Y", "4i", 0.2578, 0, 0.7805], ["Y", "8j", 0.2383, 0.1654, 0.2191], ["Ge", "2a", 0, 0, 0], ["As", "4g", 0, 0.3335, 0], ["Te", "2d", 0, 0.5, 0.5], ["Te", "4h", 0, 0.1675, 0.5]]}}, "notes_on_the_results": {"notes": ["Through its 2 As and 3 Te, each Y shares edges with 8 Y, and corners with 9 Y (Y–As/Te–Y 84 to 180°). That count leaves out Ge.", "The formation energy is relative to hcp Y (ferromagnetic in r²SCAN+rVV10, unlike the real metal; the moments lower that metal by about 40 meV per Y atom), diamond Ge, grey As and trigonal Te.", "The relaxed crystal is itself among the listed phases, one from Alexandria.", "No lower state came from starting with parallel spins."], "on_the_method": {"known_error": "On compounds with a large volume per atom in our tests, it missed measured formation enthalpies by 0.06 eV per atom and volumes by 1.7% on average. Its competing phases and elements may have used any of our builds. Put on one zero, their energies agreed within 0.13 meV per atom in nine of ten, but about one magnetic run in fifty ended in another state."}}, "run_times": {"relaxation_and_ground_state": ["The learned potential PET-MAD, first guess at the structure, which DFT may not use (12 atoms): 12 s on 4 vCPUs (AMD EPYC).", "r²SCAN+rVV10 single point, 2 runs (12 atoms): 15 s (96 k-points, light settings) and 18 s (30 k-points, spin-polarised) on 4 vCPUs (AMD EPYC).", "r²SCAN+rVV10 single point, 3 runs (12 atoms): from 8 s (96 k-points, spin-polarised, light settings) to 12 s (288 k-points) on 16 vCPUs (AMD EPYC), summing to 31 s.", "r²SCAN+rVV10 relaxation (12 atoms, 5×5×5 k-mesh, 5 steps): 18 s on 16 vCPUs (AMD EPYC).", "r²SCAN+rVV10 single point with band energies (12 atoms, 160 k-points, bands at 241 k-points): 19 s on 16 vCPUs (AMD EPYC).", "r²SCAN+rVV10 single point with density of states (12 atoms, 63 k-points, 504-point k-mesh for the density of states): 16 s on 16 vCPUs (AMD EPYC).", "r²SCAN+rVV10+SOC single point with density of states (12 atoms, 63 k-points, 504-point k-mesh for the density of states): 79 s on 16 vCPUs (AMD EPYC).", "Together these used 46 vCPU-minutes."]}}